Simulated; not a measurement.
{"formula": "NaSH", "space_group": "P2_1/m", "property": "phonon spectrum", "method": {"name": "harmonic phonons by finite displacements in r²SCAN", "program": "The DFT code for the forces and phonopy 4.13 for the interpolation, with our own scripts for the force constants and sums", "known_error": "In our tests of r²SCAN on insulators without moments, the highest optical frequency at Γ, without any longitudinal shift, was typically 1.3% from the measured one (91 crystals) and the entropy at 298 K 1.2% (62), with nine in ten within about 6 and 4%, but one soft polar mode was 30% too low."}, "notes": ["The force constants are from frozen waves at 16 distinct wavevectors, on a superlattice that is at least 14 Å across.", "The LO–TO splitting is from Born charges and ε∞ found by perturbation theory with r²SCAN.", "The sums over the modes are given whether or not the crystal survives to each temperature, and leave out anharmonicity and thermal expansion.", "An instability between the calculated wavevectors could be missed, as could a weak one to a uniform strain.", "The Debye temperature is that of a Debye spectrum with the same mean frequency, and can lie far from the usual one, which rests on the sound waves.", "The dispersion's lines are in the reciprocal axes of the conventional cell, and run from Γ up to the wave that doubles the primitive cell. A point with * is interpolated, which is least sure for the lowest branches, and can make a real mode imaginary. At ζ = 0 the longitudinal modes have their shift for that direction.", "Wavevectors q are in the reciprocal axes of the conventional cell.", "The remaining notes are on the crystal's structure and ground state.", "The gap in r²SCAN is typically 20 to 30% too narrow, by our tests."], "structure": {"cell": {"a": 3.916, "b": 4.448, "c": 5.937, "beta": 99.85}, "sites": [["Na", "2e", 0.2374, 0.25, 0.2669], ["H", "2e", 0.5482, 0.25, 0.8965], ["S", "2e", 0.244, 0.25, 0.7513]], "relaxed_in": "r²SCAN", "starting_structure": "a calculated one from the Materials Project"}, "values": {"has_imaginary_modes": false, "highest_frequency_cm-1": 2641, "optical_frequencies_at_gamma_cm-1": [84, 103, 126, 137, 146, 167, 170, 182, 183, 335, 456, 474, 508, 2629, 2635], "frequencies_at_zone_boundary_cm-1": {"q = (0, 0, 1/2)": [53, 64, 66, 76, 106, 139, 142, 144, 175, 175, 177, 211, 385, 457, 465, 474, 2628, 2636], "q = (0, 1/2, 0)": [77, 77, 98, 98, 114, 114, 141, 141, 170, 170, 181, 181, 433, 433, 471, 471, 2632, 2632], "q = (1/2, 0, 1/2)": [77, 93, 95, 98, 110, 134, 137, 141, 165, 171, 186, 194, 339, 369, 439, 531, 2635, 2639], "q = (1/2, 1/2, 0)": [81, 81, 106, 106, 136, 136, 150, 150, 173, 173, 181, 181, 310, 310, 525, 525, 2636, 2636], "q = (1/2, 0, 0)": [84, 97, 103, 106, 131, 133, 141, 148, 162, 172, 183, 189, 357, 381, 418, 485, 2633, 2641], "q = (0, 1/2, 1/2)": [88, 88, 101, 101, 107, 107, 135, 135, 163, 163, 180, 180, 430, 430, 504, 504, 2632, 2632], "q = (1/2, 1/2, 1/2)": [90, 90, 115, 115, 120, 120, 157, 157, 167, 167, 177, 177, 358, 358, 473, 473, 2636, 2636]}, "dispersion_cm-1": {"(ζ, 0, 0)": {"ζ = 0": [0, 0, 0, 84, 103, 137, 146, 156, 167, 182, 183, 218, 335, 456, 477, 508, 2630, 2635], "ζ = 1/8*": [27, 30, 49, 79, 112, 136, 146, 158, 166, 178, 181, 216, 347, 442, 458, 505, 2630, 2636], "ζ = 1/4": [55, 60, 75, 91, 125, 133, 147, 160, 163, 165, 178, 210, 375, 403, 423, 499, 2631, 2639], "ζ = 3/8*": [78, 81, 89, 117, 120, 140, 144, 154, 155, 170, 177, 200, 369, 394, 404, 490, 2632, 2641], "ζ = 1/2": [84, 97, 103, 106, 131, 133, 141, 148, 162, 172, 183, 189, 357, 381, 418, 485, 2633, 2641]}, "(0, ζ, 0)": {"ζ = 0": [0, 0, 0, 84, 103, 126, 137, 146, 170, 182, 183, 247, 347, 456, 474, 508, 2629, 2635], "ζ = 1/8*": [20, 26, 43, 92, 102, 128, 133, 143, 169, 181, 181, 242, 356, 457, 472, 507, 2629, 2635], "ζ = 1/4*": [40, 52, 77, 103, 108, 122, 134, 135, 168, 174, 177, 227, 378, 460, 466, 499, 2630, 2634], "ζ = 3/8*": [59, 77, 89, 108, 115, 115, 127, 148, 163, 171, 173, 206, 405, 456, 465, 483, 2631, 2633], "ζ = 1/2": [77, 77, 98, 98, 114, 114, 141, 141, 170, 170, 181, 181, 433, 433, 471, 471, 2632, 2632]}, "(0, 0, ζ)": {"ζ = 0": [0, 0, 0, 84, 103, 137, 137, 146, 167, 182, 183, 235, 335, 456, 478, 508, 2629, 2635], "ζ = 1/8*": [11, 19, 33, 82, 101, 137, 141, 146, 168, 179, 183, 233, 340, 456, 477, 504, 2629, 2635], "ζ = 1/4*": [25, 37, 65, 79, 95, 137, 143, 154, 169, 170, 181, 226, 354, 457, 476, 493, 2629, 2636], "ζ = 3/8*": [42, 55, 71, 86, 92, 137, 142, 155, 167, 173, 179, 217, 373, 457, 475, 475, 2628, 2636], "ζ = 1/2": [53, 64, 66, 76, 106, 139, 142, 144, 175, 175, 177, 211, 385, 457, 465, 474, 2628, 2636]}}, "density_of_states": {"bin_width_cm-1": 200, "percent_of_modes": [64, 10, 14, 0, 0, 0, 0, 0, 0, 0, 0, 0, 0, 11]}, "mean_frequency_cm-1": 477, "mean_frequency_by_element_cm-1": {"Na": 135, "H": 1132, "S": 163}, "debye_temperature_of_the_mean_frequency_K": 915, "widest_gap_cm-1": 2097, "branch_groups": [{"branches": 12, "range_cm-1": [0, 247], "kinetic_energy_percent": {"S": 49, "Na": 49}}, {"branches": 4, "range_cm-1": [309, 531], "kinetic_energy_percent": {"H": 95}}, {"branches": 2, "range_cm-1": [2628, 2641], "kinetic_energy_percent": {"H": 97}}], "zero_point_energy_meV_per_atom": 88.7, "vibrational_free_energy_meV_per_atom": {"50 K": 88, "100 K": 85, "200 K": 69, "298 K": 45, "600 K": -68, "1000 K": -269}, "vibrational_entropy_J_per_K_mol_atoms": {"50 K": 2.9, "100 K": 9.5, "200 K": 20.2, "298 K": 27.8, "600 K": 42.5, "1000 K": 53.9}, "isochoric_heat_capacity_J_per_K_mol_atoms": {"50 K": 6.2, "100 K": 12.8, "200 K": 18.0, "298 K": 19.9, "600 K": 21.7, "1000 K": 22.9}, "isochoric_specific_heat_at_298_K_J_per_g_K": 1.07, "mean_on_site_force_constant_N_per_m": {"Na": 29, "H": 141, "S": 171}, "rms_displacement_along_one_axis_at_298_K_Å": {"Na": 0.175, "H": 0.252, "S": 0.149}, "rms_displacement_along_one_axis_at_0_K_Å": {"Na": 0.08, "H": 0.182, "S": 0.067}, "rms_displacement_by_axis_at_298_K_Å": {"Na": {"a": 0.172, "b": 0.181, "c": 0.173}, "H": {"a": 0.231, "b": 0.273, "c": 0.27}, "S": {"a": 0.145, "b": 0.155, "c": 0.149}}}, "measured": ["Measured on NaHS (R-3m): standard entropy 82.8 J/(mol K) (298.15 K).", "Measured on NaHS (R-3m): standard entropy 82.8 J/(mol K), or 27.6 J/(K·mol of atoms) (298.15 K)."], "ground_state": {"method": "r²SCAN", "program": "dft", "energy_above_hull_meV_per_atom": 0, "magnetic_order": "none"}, "notes_on_the_results": {"notes": ["The optical frequencies at Γ are without the shift of the longitudinal modes, which takes none above the highest.", "The zone's boundary is listed only where a wave doubles the cell. The softest mode there has 64% of its kinetic energy on S and 35% on Na, and moves the atoms mostly along b. S moves furthest."]}, "run_times": {"this_property": ["r²SCAN single point, 51 runs: from 8 s (6 atoms, 128 k-points) to 17 s (12 atoms, 64 k-points) on 4 vCPUs (AMD EPYC), summing to 11 min.", "r²SCAN single point, 58 runs (24 atoms, 32 k-points): 5 to 11 s each on 16 vCPUs (AMD EPYC), summing to 7.3 min.", "r²SCAN DFPT permittivity and Born charges with their ground state (6 atoms, 90 k-points, further k-points of its own for the field's response): 18 s on 4 vCPUs (AMD EPYC).", "phonopy, phonon spectrum and thermal properties from given force constants (6 atoms): 3 s on 4 vCPUs (AMD EPYC).", "phonopy, phonon density of states from given force constants (6 atoms): 1 s on 4 vCPUs (AMD EPYC).", "phonopy, phonon dispersion from given force constants (6 atoms): 2 s on 4 vCPUs (AMD EPYC).", "Together these used 2.7 vCPU-hours."]}}